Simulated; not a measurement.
{"formula": "SrMnCl6", "space_group": "C2/c", "property": "orbital make-up of the electronic states", "method": {"name": "r²SCAN+U+rVV10 (U = 1.7 eV on Mn), with Löwdin's projections of the states", "program": "our DFT code", "known_error": "In our tests on eleven compounds of Cr to Ni, VASP's U, which acts on other orbitals than our DFT code's, gave the d states 1 to 9 points more of the valence edge, in one made the lowest empty state another band's, and moved the d states' centre up by up to 0.4 eV and the anion's p down by up to 0.6 in the five where those were compared, while another choice of orbitals often changes a share by 10 to 60% of itself."}, "notes": ["Our DFT code projects the states on free atoms' orbitals, made orthogonal by Löwdin's method, and our own script averages over energy, so counts and shares are approximate.", "A shell's centre is the mean energy of the middle 80% of its filled states, over all its element's atoms, and its marks are the means around their 10% and 90% points. Its count includes its share of the bonds, so a formally empty shell has one too.", "Energies are from the valence-band top, and states are counted down to −12 eV, or −17 for Cl 3p. A shell may have gaps between its marks, so its centre is a mean and needn't be a level. Weight in a distant band can pull a mark far out, and the centre too.", "The U lowers the filled states of the shell that it acts on and raises the empty ones, so these figures depend on its size.", "The shares of the highest filled and the lowest empty state are means over any states that are degenerate with them. Those within 0.3 eV can differ, since a flatter band nearby can outweigh that state.", "The rest of the states lies in shells that aren't named, such as most elements' outer s, or in no orbital, as between the atoms. Most metals' empty p shells aren't projected on, so their neighbours' counts and shares take in part of that weight.", "The empty d shell of Sr is projected on for the shares, and not for the counts.", "The d shell of Sr is wide enough to take in part of the neighbours' states, so its weight in the filled states can be too high.", "The remaining notes are on the crystal's structure and ground state.", "In our tests on five chlorides and bromides, the gap in r²SCAN with a U was up to 1.5 eV too narrow.", "r²SCAN+U+rVV10 can choose the wrong magnetic order, or give one to a crystal that really has none."], "values": {"filled_shells": {"Mn 3d": {"electrons_per_atom": 5.0, "centre_eV": -3.91, "lower_mark_eV": -4.7, "upper_mark_eV": -1.8}, "Cl 3p": {"electrons_per_atom": 5.5, "centre_eV": -1.79, "lower_mark_eV": -3.7, "upper_mark_eV": -0.4}}, "shares_within_0.3_eV_of_the_valence_band_top_percent": {"Cl 3p": 98, "Mn 3d": 1, "the rest": 1}, "shares_within_0.3_eV_of_the_conduction_band_bottom_percent": {"Cl 3p": 61, "Mn 3d": 36, "Sr 4d": 1, "the rest": 3}, "shares_of_the_highest_filled_state_percent": {"Cl 3p": 99, "Mn 3d": 1}, "shares_of_the_lowest_empty_state_percent": {"Cl 3p": 58, "Mn 3d": 38, "Sr 4d": 1, "the rest": 3}, "other_spins_edge_below_the_valence_band_top_eV": 0.04, "other_spins_edge_above_the_conduction_band_bottom_eV": 1.84, "top_and_bottom_have_opposite_spins": false}, "structure": {"cell": {"a": 9.319, "b": 8.302, "c": 10.053, "beta": 92.13}, "sites": [["Sr", "4e", 0, 0.5297, 0.25], ["Mn", "4c", 0.25, 0.25, 0], ["Cl", "8f", 0.0238, 0.1839, 0.9272], ["Cl", "8f", 0.1874, 0.2224, 0.2176], ["Cl", "8f", 0.1872, 0.4829, 0.5015]], "relaxed_in": "r²SCAN+U+rVV10 (U = 1.7 eV on Mn)", "starting_structure": "a guess, made by putting other elements into another crystal's structure, and relaxing or resizing it with learned potentials"}, "ground_state": {"method": "r²SCAN+U+rVV10", "program": "our DFT code", "energy_above_hull_meV_per_atom": 11, "magnetic_order": "ferromagnetic"}, "run_times": {"this_property": ["Our DFT code, r²SCAN+U+rVV10 single point with density of states, 2 runs (16 atoms, 48 k-points, 486-point k-mesh for the density of states, spin-polarised): 48 to 95 s each on 16 vCPUs.", "Of these, the runs added for the analysis of the shells (methods run: r²SCAN+U+rVV10) used 25 vCPU-minutes.", "Of these, the runs added for the analysis of the band edges (methods run: r²SCAN+U+rVV10) used 13 vCPU-minutes.", "A calculation may also rest on runs that weren't added for it."]}}